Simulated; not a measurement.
{"formula": "AgInO2", "space_group": "R-3m", "property": "pair of antisites", "of": {"defect": "Ag and In on each other's sites", "charge": 0}, "method": {"name": "r²SCAN supercell, relaxed in a fixed cell", "program": "dft", "known_error": "It wasn't checked against measurement; in seven tests a larger cell changed it by up to 0.34 eV, and may change it by more where the two atoms aren't neighbours or leave their sites."}, "notes": ["Two nearby atoms of unlike elements, from among Ag and In, were exchanged in a supercell of 72 atoms that repeats every 10.4 Å, and all atoms were relaxed in the fixed cell.", "Only the neutral defect was calculated, though in a crystal with a gap a charged one may cost less.", "The remaining notes are on the crystal's structure and ground state.", "r²SCAN puts Cu's and Ag's filled d levels too high, so such a compound's gap is typically 0.8 to 1.5 eV too narrow, and can close."], "values": {"energy_to_exchange_two_nearby_atoms_eV": 3.83}, "structure": {"cell": {"a": 3.284, "c": 18.951}, "sites": [["Ag", "3a", 0, 0, 0], ["In", "3b", 0, 0, 0.5], ["O", "6c", 0, 0, 0.11]], "relaxed_in": "r²SCAN", "starting_structure": "a measured one from the Crystallography Open Database"}, "ground_state": {"method": "r²SCAN", "program": "dft", "energy_above_hull_meV_per_atom": 0, "magnetic_order": "none"}, "notes_on_the_results": {"notes": ["The pair is Ag–In (3.68 Å), whose exchange takes 3.83 eV.", "The mean distance to the atoms that were nearest to each site goes from 2.08 to 2.04 Å with In on Ag's site and from 2.18 to 2.44 Å with Ag on In's site. The distances that shorten by 0.4 Å or more, to under 3.6 Å, are 2 Ag–In from 3.28 to 2.80 Å and 4 In–O from 3.89 to 3.42 Å. One In atom moves by 0.7 Å.", "It has a moment of 0.21 μB. The crystal's gap in r²SCAN is 0.73 eV, and the swap leaves 4.0 electrons in it, about 0.4 eV above the valence band (from 0.2 to 0.9 eV in this cell). In so small a cell, the swap's energy can lie 0.5 eV from a lone one's.", "A learned potential (PET-OMat) gave DFT its first guess. It also pushed the atoms around this pair to look for other minima, and the lowest that it reached in that way led DFT to the form that counts. Also relaxed: the same pair from its first guess, 0.07 eV higher."]}, "run_times": {"this_property": ["The learned potential PET-OMat, relaxations of a supercell with an antisite pair (72 atoms, 1 defect position): 50 s on 16 vCPUs (AMD EPYC).", "r²SCAN relaxation in a fixed cell, 5 runs (72 atoms, 12 k-points): from 4.4 min (spin-polarised, 2 steps) to 18 min (8 steps) on 16 vCPUs, summing to 44 min.", "r²SCAN single point, 6 runs (72 atoms, spin-polarised): from 2.6 min (12 k-points) to 20 min (48 k-points) on 16 vCPUs, summing to 50 min.", "r²SCAN single point, 2 runs (4 atoms): 10 s (216 k-points) and 14 s (864 k-points) on 4 vCPUs.", "Together these used 25 vCPU-hours.", "Its runs, timed or not, include those on the perfect crystal."]}}